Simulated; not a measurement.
{"material": "amorphous Si₂₂Te₇₈ oxide", "family": "optical oxide films and glasses", "design": {"base": "Te", "second": "Si", "second_percent": 22, "third": null, "third_percent": 0, "fourth": null, "fourth_percent": 0}, "nominal_atomic_percent": {"O": 66.67, "Si": 7.33, "Te": 26.0}, "method": "One cell of this glass, which learned potentials quenched from the melt and DFT then relaxed. One cell's values scatter about the glass's. Springs kept the hot anions from pairing. So fast a quench leaves more disorder than a real glass has, and the composition may really crystallise or unmix. VASP then calculated the cells in r²SCAN+rVV10 at one k-point, without spin. A cell counts as relaxed if no force is over 0.15 eV/Å. A learned potential proposes how the ions follow a strain or a field, and directions in which it slides are pinned. That can leave one cell's modulus a fifth too high. The moduli are Voigt's averages, an upper bound. Neighbours are counted within 1.32 times the cation's usual distance to its three nearest anions, and their means are over the cations. The mean bond length averages each kind of bond's median. The formation energy is from the elements' crystals and molecules, whose runs had their own cutoff and k-meshes, with no correction. The electrons' responses are plain r²SCAN's. The spectrum is of independent electrons on a finer mesh, with the empty bands raised by HSE06's shift. Tauc's line is fitted where α is 30,000 to 200,000 per cm, and no gap is given where it ends well below the cells' lowest transitions. The index is at 633 nm, from ε∞ in a finite field, with that spectrum's dispersion.", "check_against_measurements": {"summary": "Against measurements on dense films and bulk glasses of oxides and oxynitrides, this method's mean error, and its root-mean-square error in a change, were: density 1% low and 5% (45 cases); Young's modulus 18% low and 21% (29 cases); index 1% high and 3% (34 cases); dielectric constant κ 3% low and 37% (76 cases); Tauc gap 13% low and 23% (31 cases, and 1 with no value). Over amorphous materials of all sorts, they were 1% high and 2% for 50 bond lengths, and 1% high and 13% for 53 coordination numbers. No formation energy or thermal conductivity was compared.", "properties": {"density": {"bar": "met", "least_change_taken_as_resolved": "12%"}, "Young's modulus": {"bar": "missed, with an error in a change of 21% (23% among films), against a bar of 11% and 64% for predicting no change", "least_change_taken_as_resolved": "26%"}, "refractive index": {"bar": "missed, with an error in a change of 4.1% among films, against a bar of 3.5% and 19% for predicting no change", "least_change_taken_as_resolved": "7%"}, "dielectric constant κ": {"bar": "missed, with an error in a change of 37% (45% among films), against a bar of 15% and 90% for predicting no change", "least_change_taken_as_resolved": "57%"}, "Tauc gap": {"bar": "missed, with an error in a change of 23%, against a bar of 9% and 39% for predicting no change", "least_change_taken_as_resolved": "26%"}, "mean bond length": {"bar": "missed, with an error in a change of 2.7% among films, against a bar of 2% and 22% for predicting no change", "least_change_taken_as_resolved": "4%"}, "mean coordination number": {"bar": "missed, with an error in a change of 13% (15% among films), against a bar of 10% and 69% for predicting no change", "least_change_taken_as_resolved": "17%"}}}, "atoms_in_the_cell": {"O": 66, "Si": 7, "Te": 26}, "density_g_per_cm3": 4.975, "mean_coordination": 4.0, "mean_bond_length_angstrom": 1.889, "formation_energy_ev_per_atom": -1.473, "failures": ["It gave no elastic constants. They came out unstable, which this method's noise can cause."], "structure_from_the_learned_potential": {"cubic_cell_side_angstrom": 11.336, "positions_angstrom": {"O": [[0.176, 5.522, 2.512], [4.484, 6.436, 4.596], [10.869, 9.615, 8.953], [8.567, 1.966, 7.545], [3.279, 4.087, 3.88], [4.241, 3.629, 7.225], [2.545, 3.514, 9.305], [0.813, 5.074, 10.951], [3.362, 8.463, 2.811], [7.43, 10.816, 10.779], [0.699, 8.416, 2.748], [6.275, 5.348, 6.413], [7.123, 1.955, 9.848], [11.175, 9.072, 6.034], [7.669, 7.465, 5.477], [8.611, 9.409, 7.216], [1.865, 7.222, 0.668], [8.308, 0.564, 2.83], [1.516, 10.597, 4.481], [0.856, 7.36, 9.584], [11.144, 9.863, 0.372], [7.796, 0.566, 5.609], [5.691, 1.48, 7.378], [6.523, 6.709, 3.038], [0.107, 4.02, 5.363], [8.259, 7.208, 10.112], [6.066, 1.259, 0.901], [0.623, 1.468, 8.995], [3.412, 1.329, 11.203], [10.654, 6.42, 5.129], [8.721, 4.415, 5.584], [3.091, 1.11, 7.931], [6.094, 6.107, 0.149], [7.892, 4.296, 8.265], [9.399, 7.356, 2.995], [4.943, 3.661, 11.117], [8.589, 8.855, 1.107], [2.959, 10.287, 0.972], [3.029, 6.281, 8.708], [8.443, 4.335, 10.867], [3.423, 9.812, 5.846], [6.294, 9.29, 8.786], [5.44, 9.493, 1.467], [11.002, 1.013, 1.733], [2.225, 10.819, 9.797], [10.301, 1.723, 4.218], [5.088, 7.743, 6.923], [8.717, 1.572, 0.452], [7.593, 9.255, 3.529], [3.877, 6.018, 1.86], [2.505, 3.398, 1.272], [10.543, 7.23, 0.139], [4.444, 7.981, 10.338], [4.789, 10.615, 10.381], [2.606, 1.394, 3.01], [4.18, 10.828, 3.332], [1.62, 1.911, 5.301], [6.641, 2.567, 3.967], [0.955, 6.147, 7.12], [9.668, 7.022, 7.527], [5.864, 10.324, 6.456], [10.053, 9.978, 3.05], [11.047, 3.938, 8.75], [2.131, 8.392, 7.481], [1.148, 10.945, 7.263], [5.394, 5.614, 8.868]], "Si": [[3.336, 11.057, 10.934], [8.918, 8.861, 2.694], [4.014, 9.765, 2.122], [1.725, 0.41, 8.543], [7.287, 1.026, 11.212], [1.681, 7.038, 8.255], [0.673, 6.643, 11.021]], "Te": [[2.073, 7.028, 2.562], [1.84, 3.193, 3.026], [6.224, 8.056, 4.336], [9.705, 8.887, 10.808], [4.947, 5.263, 3.21], [4.361, 6.068, 10.48], [7.981, 6.02, 0.204], [9.499, 1.963, 2.238], [11.161, 2.196, 5.8], [0.381, 10.289, 2.154], [4.447, 2.488, 1.084], [7.886, 7.663, 7.432], [3.05, 0.426, 4.695], [4.638, 9.427, 7.658], [7.141, 0.276, 7.433], [8.768, 2.932, 9.312], [10.548, 5.354, 6.803], [10.509, 10.345, 7.314], [0.83, 3.225, 10.102], [6.083, 9.219, 10.833], [9.97, 5.643, 3.536], [7.271, 3.655, 6.451], [4.456, 5.676, 7.121], [1.745, 8.844, 5.582], [6.768, 0.74, 3.961], [4.225, 2.465, 8.705]]}}, "structure_relaxed_by_dft": {"cubic_cell_side_angstrom": 11.511, "positions_angstrom": {"O": [[0.073, 5.691, 2.485], [4.757, 6.612, 4.573], [10.73, 9.296, 8.953], [8.609, 1.931, 7.694], [3.412, 4.334, 3.833], [4.272, 3.717, 7.393], [2.541, 3.603, 9.474], [1.162, 5.271, 11.127], [3.33, 8.695, 2.901], [7.432, 10.81, 11.106], [0.69, 8.652, 2.61], [6.469, 5.369, 6.6], [7.34, 1.75, 10.092], [11.404, 9.47, 6.059], [7.575, 7.513, 5.401], [8.696, 9.59, 6.973], [1.957, 7.509, 0.631], [8.787, 1.224, 3.393], [1.558, 10.808, 4.329], [1.113, 7.524, 9.675], [11.149, 10.008, 0.306], [7.627, 0.638, 5.67], [5.693, 1.444, 7.625], [6.63, 6.92, 2.879], [0.132, 3.523, 6.549], [8.485, 7.094, 10.336], [6.308, 1.292, 1.027], [0.578, 1.623, 9.348], [3.664, 1.37, 11.455], [11.156, 5.791, 5.206], [8.902, 4.264, 5.819], [2.965, 1.218, 8.09], [6.168, 6.158, 0.059], [7.909, 4.199, 8.491], [9.833, 7.632, 3.63], [5.127, 3.67, 11.154], [8.911, 8.501, 1.271], [3.003, 10.565, 1.089], [3.165, 6.364, 8.681], [8.396, 4.178, 11.063], [3.247, 10.104, 6.016], [6.298, 9.436, 8.989], [5.445, 9.623, 1.52], [11.258, 1.24, 2.003], [2.241, 11.18, 10.114], [10.646, 3.138, 3.89], [5.145, 7.849, 7.03], [8.942, 1.174, 0.607], [7.778, 9.356, 3.5], [3.927, 6.301, 1.863], [2.763, 3.507, 1.224], [10.855, 7.284, 11.496], [4.487, 8.017, 10.446], [4.782, 10.665, 10.614], [2.887, 1.585, 3.013], [4.269, 11.029, 3.454], [1.393, 1.895, 5.004], [6.322, 2.523, 4.015], [0.899, 6.014, 7.393], [9.78, 7.153, 6.998], [5.803, 10.432, 6.62], [10.147, 10.22, 2.917], [11.091, 4.163, 9.266], [2.076, 8.353, 7.376], [1.008, 11.085, 7.735], [5.504, 5.717, 8.963]], "Si": [[3.412, 11.293, 11.207], [9.183, 8.887, 2.837], [4.05, 9.983, 2.218], [1.651, 0.544, 8.852], [7.462, 0.869, 11.486], [1.745, 7.053, 8.282], [0.865, 6.827, 11.104]], "Te": [[2.091, 7.273, 2.505], [2.049, 3.34, 2.96], [6.293, 8.24, 4.189], [9.778, 8.803, 11.039], [5.056, 5.47, 3.116], [4.45, 6.122, 10.548], [8.04, 5.901, 0.197], [9.722, 2.244, 2.062], [11.093, 2.142, 5.433], [0.311, 10.472, 2.036], [4.68, 2.609, 1.054], [8.081, 7.827, 7.252], [3.02, 0.484, 4.684], [4.685, 9.471, 7.853], [7.1, 0.231, 7.488], [8.852, 2.834, 9.463], [10.684, 5.235, 7.06], [10.627, 10.447, 7.538], [0.857, 3.404, 10.395], [6.088, 9.299, 11.028], [10.131, 5.728, 3.613], [7.373, 3.633, 6.649], [4.62, 5.753, 7.204], [1.728, 9.057, 5.575], [6.938, 0.83, 3.851], [4.15, 2.537, 8.845]]}}, "run_times": ["melt and quench on the learned potential PET-MAD-S 1.6 (with VASP's single points, to correct its pressure), 6 runs (99 to 102 atoms): 3,096 to 5,848 s each on 4 vCPUs (AMD EPYC, Intel Xeon).", "r²SCAN+rVV10 relaxation in VASP, 6 runs (99 to 102 atoms): 457 to 1,050 s each on 16 vCPUs (AMD EPYC, Intel Xeon).", "r²SCAN response to a field in VASP, 4 runs (99 to 102 atoms): 812 to 2,603 s each on 16 vCPUs (AMD EPYC, Intel Xeon).", "r²SCAN response to a field in VASP (again, by damped steps, as the Born charges had missed their sum rule) (99 atoms): 2,524 s on 16 vCPUs (Intel Xeon).", "r²SCAN+rVV10 force constants in VASP, 4 runs (99 to 102 atoms): 335 to 624 s each on 16 vCPUs (AMD EPYC, Intel Xeon).", "r²SCAN+rVV10 elastic constants in VASP, 5 runs (99 to 102 atoms): 904 to 1,732 s each on 16 vCPUs (AMD EPYC, Intel Xeon).", "HSE06 levels in VASP, 4 runs (99 to 102 atoms): 130 to 209 s each on 16 vCPUs (AMD EPYC, Intel Xeon).", "r²SCAN optical spectrum in VASP, 4 runs (99 to 102 atoms): 353 to 874 s each on 16 vCPUs (AMD EPYC, Intel Xeon).", "r²SCAN+rVV10 elastic constants in VASP, with no result: 943 s on 16 vCPUs (AMD EPYC)."]}